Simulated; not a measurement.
{"formula": "Pd9Cu2Zn", "space_group": "P4/mmm", "property": "orbital make-up of the electronic states", "method": {"name": "r²SCAN, with Löwdin's projections of the states", "program": "our DFT code", "known_error": "In our tests on 61 crystals, our DFT code and VASP agreed within 0.05 eV on a centre and 1 point on a share nine times in ten, but another choice of orbitals often changes a share by 10 to 60% of itself, and typically moves a centre by 0.1 eV, or by 0.3 for an early metal's d and 0.7 for a metal's p."}, "notes": ["Our DFT code projects the states on free atoms' orbitals, made orthogonal by Löwdin's method, and our own script averages over energy, so counts and shares are approximate.", "A shell's centre is the mean energy of the middle 80% of its filled states, over all its element's atoms, and its marks are the means around their 10% and 90% points. Its count includes its share of the bonds, so a formally empty shell has one too.", "In our tests against measurement (in arXiv:1505.05245 and arXiv:2007.11150), r²SCAN put the d states of Zn and Cd 1.6 to 3.2 eV too high.", "Energies are from the Fermi level, and states are counted down to −12 eV, or −17 for Zn 3d. A shell may have gaps between its marks, so its centre is a mean and needn't be a level. Weight in a distant band can pull a mark far out, and the centre too.", "Densities of states are of both spins, and are converged to about 5%, except beside narrow peaks and in dips. Those at the Fermi level are averaged over about 0.1 eV, so beside a steep edge they take in its tail.", "The rest of the states lies in shells that aren't named, such as most elements' outer s, or in no orbital, as between the atoms. Most metals' empty p shells aren't projected on, so their neighbours' counts and shares take in part of that weight."], "values": {"filled_shells": {"Pd 4d": {"electrons_per_atom": 9.4, "centre_eV": -2.66, "lower_mark_eV": -4.7, "upper_mark_eV": -0.7}, "Cu 3d": {"electrons_per_atom": 9.8, "centre_eV": -2.09, "lower_mark_eV": -3.7, "upper_mark_eV": -0.8}, "Zn 3d": {"electrons_per_atom": 10.0, "centre_eV": -7.02, "lower_mark_eV": -7.1, "upper_mark_eV": -6.4}}, "states_at_the_fermi_level_per_eV_per_atom": 1.01, "mean_states_per_eV_per_atom_in_ranges_from_the_fermi_level": {"−1.5 to 0 eV": 1.68, "−0.3 to 0 eV": 1.02, "0 to 0.3 eV": 0.77, "0 to 1.5 eV": 0.38}, "shares_at_the_fermi_level_percent": {"Pd 4d": 86, "Cu 3d": 3, "the rest": 12}, "states_at_the_fermi_level_per_eV_per_atom_of_its_element": {"Pd 4d": 1.16, "Cu 3d": 0.16, "Zn 3d": 0.01}}, "structure": {"cell": {"a": 3.848, "c": 11.552}, "sites": [["Pd", "1a", 0, 0, 0], ["Pd", "2e", 0, 0.5, 0.5], ["Pd", "2g", 0, 0, 0.3345], ["Pd", "4i", 0, 0.5, 0.1684], ["Cu", "2h", 0.5, 0.5, 0.3342], ["Zn", "1c", 0.5, 0.5, 0]], "relaxed_in": "r²SCAN", "starting_structure": "a calculated one from the Alexandria database"}, "ground_state": {"method": "r²SCAN", "program": "our DFT code", "energy_above_hull_meV_per_atom": 19, "magnetic_order": "none"}, "notes_on_the_results": {"notes": ["Within 1.5 eV of the Fermi level the density of states, per eV and atom and averaged over about 0.1 eV, is highest (2.42) at −0.75 eV. Within 1.5 eV of the Fermi level it is lowest (0.19) at the upper end of that range."]}, "run_times": {"this_property": ["Our DFT code, r²SCAN single point with density of states (12 atoms, 243 k-points, 1,734-point k-mesh for the density of states): 24 s on 16 vCPUs (AMD EPYC)."]}}